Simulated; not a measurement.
{"material": "amorphous Sb₂₁Ga₂₀Se₄₉Te₁₀", "family": "infrared chalcogenide glasses", "design": {"base": "Se", "second": "Te", "second_percent": 10, "third": "Ga", "third_percent": 20, "fourth": "Sb", "fourth_percent": 21}, "nominal_atomic_percent": {"Ga": 20.0, "Sb": 21.0, "Se": 49.0, "Te": 10.0}, "method": "One cell of this glass, which learned potentials quenched from the melt and DFT then relaxed. One cell's values scatter about the glass's. The melts were cooled under a load, which was chosen to bring six trial glasses near their measured densities. So fast a quench leaves more disorder than a real glass has, and the composition may really crystallise or unmix. VASP then calculated the cells in r²SCAN+rVV10 at one k-point, without spin. A cell counts as relaxed if no force is over 0.15 eV/Å. A learned potential proposes how the ions follow a strain or a field, and directions in which it slides are pinned. That can leave one cell's modulus a fifth too high. The moduli are Voigt's averages, an upper bound. Neighbours are counted within 0.4 Å of the sum of their covalent radii but not across four-membered rings, and their means are over the atoms. The mean bond length averages each kind of bond's median. The formation energy is from the elements' crystals and molecules, whose runs had their own cutoff and k-meshes, with no correction. The electrons' responses are plain r²SCAN's. The spectrum is of independent electrons on a finer mesh, with the empty bands raised by HSE06's shift. Tauc's line is fitted where α is 100,000 to 400,000 per cm. The index is at 1550 nm, from that spectrum alone. The index leaves out the defects' absorption, below the Tauc gap or under 0.25 eV in r²SCAN. A nearly gapless cell's index can be a fifth from the others'.", "check_against_measurements": {"summary": "Against measurements on chalcogenide films and glasses, this method's mean error, and its root-mean-square error in a change, were: density 3% low and 4% (32 cases, and 1 with no value); Young's modulus 14% low and 20% (32 cases); index 7% high and 11% (18 cases); dielectric constant κ 4% high and 24% (8 cases, and 2 with no value); Tauc gap 22% low and 29% (27 cases). Over amorphous materials of all sorts, they were 1% high and 2% for 50 bond lengths, and 1% high and 13% for 53 coordination numbers. Between like materials the Tauc gap did no better than predicting no change. There were too few cases to judge dielectric constant κ. No formation energy or thermal conductivity was compared.", "properties": {"density": {"bar": "met", "least_change_taken_as_resolved": "10%"}, "Young's modulus": {"bar": "missed, with an error in a change of 20%, against a bar of 13% and 44% for predicting no change", "least_change_taken_as_resolved": "22%"}, "refractive index": {"bar": "missed, with an error in a change of 11%, against a bar of 3.5% and 22% for predicting no change", "least_change_taken_as_resolved": "13%"}, "mean bond length": {"bar": "missed, with an error in a change of 2.7% among films, against a bar of 2% and 22% for predicting no change", "least_change_taken_as_resolved": "4%"}, "mean coordination number": {"bar": "missed, with an error in a change of 13% (15% among films), against a bar of 10% and 69% for predicting no change", "least_change_taken_as_resolved": "17%"}}, "failed": {"Tauc gap, between like materials": "an error in a change of 29%, against a bar of 9% and 24% for predicting no change"}}, "atoms_in_the_cell": {"Ga": 20, "Sb": 20, "Se": 48, "Te": 10}, "density_g_per_cm3": 5.138, "youngs_modulus_gpa": 26.24, "mean_coordination": 2.837, "mean_bond_length_angstrom": 2.566, "formation_energy_ev_per_atom": -0.366, "static_dielectric_constant": 19.516, "refractive_index": 3.171, "tauc_gap_ev": 1.285, "bulk_modulus_gpa": 19.825, "shear_modulus_gpa": 10.255, "electronic_dielectric_constant": 9.851, "hse06_gap_between_levels_at_gamma_ev": 1.032, "failures": [], "structure_from_the_learned_potential": {"cubic_cell_side_angstrom": 14.108, "positions_angstrom": {"Ga": [[1.206, 8.044, 1.578], [7.957, 4.755, 10.716], [3.159, 6.187, 4.516], [1.792, 11.56, 1.474], [12.308, 10.358, 1.256], [0.383, 4.856, 6.144], [2.557, 12.911, 4.838], [1.352, 1.235, 10.043], [1.91, 4.174, 9.411], [14.091, 11.474, 7.792], [7.718, 8.8, 11.369], [2.633, 11.302, 10.246], [4.793, 3.102, 13.401], [0.622, 9.744, 12.514], [3.44, 5.131, 1.557], [10.953, 10.615, 12.04], [13.216, 13.295, 3.328], [5.201, 2.208, 10.004], [2.108, 0.898, 2.059], [4.152, 9.481, 3.908]], "Sb": [[5.13, 10.568, 7.803], [0.377, 1.247, 6.358], [6.305, 6.533, 7.944], [5.461, 12.092, 1.892], [9.992, 2.254, 4.972], [8.042, 7.009, 4.618], [6.301, 0.658, 4.989], [6.826, 5.97, 0.334], [13.014, 12.72, 9.875], [11.409, 7.081, 7.675], [10.335, 3.355, 0.457], [12.33, 6.774, 14.009], [12.782, 3.573, 11.712], [11.968, 5.984, 4.055], [8.826, 13.482, 1.946], [8.449, 14.008, 13.172], [7.818, 12.761, 9.703], [10.541, 9.708, 6.705], [9.151, 2.062, 8.561], [0.412, 7.224, 8.964]], "Se": [[12.15, 6.057, 11.414], [0.892, 11.608, 3.713], [14.025, 11.477, 14.061], [12.994, 9.933, 10.836], [7.41, 8.501, 6.611], [2.953, 10.022, 12.183], [13.892, 0.724, 1.687], [4.556, 12.468, 9.447], [10.442, 1.538, 2.352], [10.091, 13.761, 8.898], [8.432, 6.551, 12.318], [2.9, 2.891, 0.85], [12.437, 0.01, 5.464], [13.26, 3.669, 4.474], [12.914, 10.476, 6.002], [3.087, 2.164, 8.596], [10.737, 9.184, 13.954], [13.333, 1.217, 8.848], [4.652, 11.73, 4.769], [7.455, 11.617, 7.428], [1.355, 3.166, 11.605], [11.305, 11.947, 2.729], [7.138, 9.651, 13.53], [5.123, 5.65, 3.173], [5.615, 4.531, 10.286], [2.707, 4.426, 6.0], [6.264, 0.469, 2.264], [1.464, 5.927, 2.67], [13.299, 8.652, 2.61], [3.136, 8.27, 5.602], [9.236, 2.767, 11.057], [4.73, 1.129, 12.051], [7.73, 10.957, 2.885], [1.717, 13.163, 7.096], [9.364, 10.167, 10.255], [2.852, 1.095, 4.309], [3.118, 13.329, 0.635], [13.828, 7.241, 6.237], [3.133, 9.506, 1.586], [7.022, 3.406, 0.207], [0.749, 7.447, 13.36], [8.67, 5.852, 8.712], [1.756, 9.914, 8.46], [13.796, 4.5, 8.508], [10.316, 5.412, 6.002], [6.706, 1.039, 8.464], [1.23, 13.187, 11.129], [2.768, 6.363, 9.482]], "Te": [[7.343, 3.259, 4.841], [8.928, 13.765, 5.272], [13.173, 3.802, 0.419], [11.051, 13.104, 12.858], [10.188, 8.737, 4.053], [6.312, 12.005, 13.079], [5.536, 8.444, 9.952], [6.417, 8.643, 2.774], [4.182, 5.792, 13.22], [9.823, 5.646, 2.004]]}}, "structure_relaxed_by_dft": {"cubic_cell_side_angstrom": 14.22, "positions_angstrom": {"Ga": [[1.196, 8.153, 1.637], [7.965, 4.781, 10.787], [3.217, 6.238, 4.514], [1.841, 11.661, 1.504], [12.427, 10.486, 1.31], [0.465, 4.775, 5.999], [2.56, 12.959, 4.863], [1.327, 1.354, 10.119], [1.78, 4.325, 9.246], [14.178, 11.714, 7.822], [7.724, 8.848, 11.5], [2.628, 11.469, 10.371], [4.686, 3.136, 13.531], [0.559, 9.851, 12.69], [3.45, 5.193, 1.548], [10.953, 10.708, 12.186], [13.342, 13.411, 3.363], [5.155, 2.276, 10.119], [2.105, 0.891, 2.053], [4.178, 9.518, 3.931]], "Sb": [[5.246, 10.555, 7.886], [0.458, 1.286, 6.373], [6.385, 6.474, 8.034], [5.616, 12.118, 2.069], [10.157, 2.31, 5.051], [8.391, 6.931, 4.794], [6.505, 0.581, 5.048], [6.843, 6.07, 0.29], [13.1, 12.922, 9.954], [12.464, 7.089, 8.001], [10.133, 3.344, 0.338], [12.362, 6.847, 14.133], [12.743, 3.841, 11.484], [12.102, 5.936, 4.095], [9.042, 13.685, 1.943], [8.404, 14.126, 13.125], [7.803, 12.917, 9.8], [11.034, 9.562, 7.139], [9.201, 2.139, 8.721], [0.599, 7.953, 9.711]], "Se": [[12.13, 6.378, 11.494], [0.885, 11.683, 3.727], [14.141, 11.615, 0.004], [13.039, 10.105, 11.032], [7.628, 8.423, 6.777], [2.882, 10.086, 12.245], [13.99, 0.719, 1.701], [4.592, 12.494, 9.479], [10.549, 1.661, 2.341], [10.08, 13.908, 8.975], [8.46, 6.596, 12.369], [2.791, 2.935, 0.863], [12.62, 0.002, 5.523], [13.424, 3.61, 4.302], [13.122, 10.603, 6.035], [3.097, 2.241, 8.671], [10.837, 9.268, 14.134], [13.445, 1.153, 8.886], [4.66, 11.76, 4.83], [7.557, 11.63, 7.534], [1.228, 3.42, 11.524], [11.416, 12.045, 2.825], [7.131, 9.667, 13.679], [5.176, 5.723, 3.155], [5.611, 4.584, 10.418], [2.797, 4.365, 5.866], [6.387, 0.425, 2.337], [1.482, 6.021, 2.689], [13.388, 8.771, 2.655], [3.161, 8.306, 5.636], [9.304, 2.825, 11.248], [4.662, 1.177, 12.152], [7.814, 10.959, 3.048], [1.771, 13.286, 7.144], [9.361, 10.266, 10.424], [2.819, 1.042, 4.338], [3.2, 13.423, 0.714], [13.883, 7.118, 5.795], [3.161, 9.581, 1.6], [6.92, 3.487, 0.25], [0.697, 7.548, 13.538], [8.747, 5.713, 8.749], [1.742, 10.095, 8.529], [13.86, 4.215, 8.209], [10.377, 5.246, 5.907], [6.752, 1.112, 8.611], [1.211, 13.382, 11.217], [2.69, 6.488, 9.107]], "Te": [[7.48, 3.217, 5.015], [9.125, 13.78, 5.192], [13.011, 3.701, 0.095], [11.034, 13.15, 13.148], [10.45, 8.799, 4.423], [6.34, 12.039, 13.281], [5.576, 8.433, 10.035], [6.504, 8.672, 2.914], [4.063, 5.754, 13.268], [9.638, 5.683, 1.738]]}}, "run_times": ["melt and quench on a learned NEP in LAMMPS, and an anneal on PET-MAD-S 1.6, 6 runs (98 to 102 atoms): 700 to 796 s each on 4 vCPUs (Intel Xeon).", "r²SCAN+rVV10 relaxation in VASP, 6 runs (98 to 102 atoms): 403 to 1,443 s each on 16 vCPUs (AMD EPYC, Intel Xeon).", "r²SCAN response to a field in VASP, 4 runs (98 to 102 atoms): 1,832 to 2,948 s each on 16 vCPUs (AMD EPYC).", "r²SCAN+rVV10 force constants in VASP, 4 runs (98 to 102 atoms): 377 to 1,200 s each on 16 vCPUs (AMD EPYC, Intel Xeon).", "r²SCAN+rVV10 elastic constants in VASP, 6 runs (98 to 102 atoms): 664 to 840 s each on 16 vCPUs (AMD EPYC, Intel Xeon).", "HSE06 levels in VASP, 4 runs (98 to 102 atoms): 135 to 292 s each on 16 vCPUs (AMD EPYC, Intel Xeon).", "r²SCAN optical spectrum in VASP, 4 runs (98 to 102 atoms): 388 to 676 s each on 16 vCPUs (AMD EPYC, Intel Xeon)."]}